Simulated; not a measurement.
{"formula": "Fe3CoGa", "space_group": "Cm", "property": "band gap", "method": {"name": "HSE06, without phonons or spin–orbit coupling", "program": "dft", "known_error": "In our tests HSE06 closed several narrow gaps, of up to 0.3 eV, and an optical one of 0.75 eV. A zero can also be false where the real crystal has a lower symmetry."}, "notes": ["The remaining notes are on the crystal's structure and ground state.", "r²SCAN puts the magnetic metals Cr, Fe and Co too low in energy beside many of their compounds, so one that has been made can seem unstable, most of all where that element is among its competing phases.", "r²SCAN can give a metal moments that are too large, or that the real one lacks, and can choose the wrong order."], "values": {"band_gap_eV": 0.0}, "structure": {"cell": {"a": 11.75, "b": 4.123, "c": 5.017, "beta": 100.32}, "sites": [["Fe", "2a", 0, 0, 0], ["Fe", "2a", 0.0096, 0, 0.5051], ["Fe", "2a", 0.2008, 0, 0.3994], ["Fe", "2a", 0.2046, 0, 0.9035], ["Fe", "2a", 0.4072, 0, 0.7891], ["Fe", "2a", 0.6092, 0, 0.1962], ["Co", "2a", 0.5982, 0, 0.6956], ["Co", "2a", 0.8002, 0, 0.0941], ["Ga", "2a", 0.4038, 0, 0.2786], ["Ga", "2a", 0.7993, 0, 0.6061]], "relaxed_in": "r²SCAN", "starting_structure": "a calculated one from the Alexandria database"}, "ground_state": {"method": "r²SCAN", "program": "dft", "energy_above_hull_meV_per_atom": 57, "band_gap_eV": 0.0, "magnetic_order": "ferromagnetic"}, "notes_on_the_results": {"notes": ["Neither spin has a gap at the Fermi level in HSE06."]}, "run_times": {"this_property": ["HSE06 single point with band energies (10 atoms, 147 k-points, bands at 16 k-points, spin-polarised): 17 min on 16 vCPUs (AMD EPYC).", "HSE06 single point (10 atoms, 147 k-points, spin-polarised): 8.3 min on 16 vCPUs (AMD EPYC).", "Together these used 6.7 vCPU-hours."]}}